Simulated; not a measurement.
{"formula": "YSc3Zn4", "space_group": "P4/mmm", "property": "relaxed structure and formation energy", "method": {"name": "r²SCAN", "program": "dft", "known_error": "On alloys and other crystals with few anions or none in our tests, it missed measured formation enthalpies by 0.05 eV per atom and volumes by 1.5% on average. Its competing phases and elements may have used any of our builds. Put on one zero, their energies agreed within 0.13 meV per atom in nine of ten, but about one magnetic run in fifty ended in another state."}, "notes": ["A learned potential took the relaxation's first steps, and DFT finished it. No distortion of lower symmetry was looked for, except any that an order of spins or orbitals brings, so the crystal may be unstable against one.", "The hull is built from a list of measured and predicted phases of these elements, in the same method. Most of those were relaxed by a learned potential and then loosely by DFT, which in a few left the potential's cell as it was.", "In our tests the cohesive energies of 22 transition metals missed by 0.4 eV per atom on average, and a compound carries its elements' errors in proportion.", "The states at the Fermi level are averaged over about 0.1 eV.", "A label such as Sc1 counts that element's sites, in the structure's order.", "The formation energy is relative to hcp Y (ferromagnetic in r²SCAN, unlike the real metal; the moments lower that metal by about 40 meV per Y atom), hcp Sc (ferromagnetic in r²SCAN, unlike the real metal; the moments lower that metal by about 40 meV per Sc atom) and hcp Zn.", "Our list of phases has no other structure of this formula, so none was compared."], "structure": {"cell": {"a": 4.794, "c": 6.795}, "sites": [["Y", "1a", 0, 0, 0], ["Sc", "1b", 0, 0, 0.5], ["Sc", "1c", 0.5, 0.5, 0], ["Sc", "1d", 0.5, 0.5, 0.5], ["Zn", "4i", 0, 0.5, 0.2669]], "relaxed_in": "r²SCAN", "before_relaxation": {"source": "a calculated one from the Alexandria database", "space_group": "P4/mmm", "cell": {"a": 4.806, "c": 6.869}, "sites": [["Y", "1a", 0, 0, 0], ["Sc", "1b", 0, 0, 0.5], ["Sc", "1c", 0.5, 0.5, 0], ["Sc", "1d", 0.5, 0.5, 0.5], ["Zn", "4i", 0, 0.5, 0.2653]]}}, "values": {"formation_energy_eV_per_atom": -0.388, "energy_above_hull_meV_per_atom": 14, "cohesive_energy_eV_per_atom": 3.15, "band_gap_eV": 0.0, "states_at_fermi_level_per_eV_per_atom": 0.82, "unenhanced_sommerfeld_coefficient_mJ_per_K2_per_mol_of_atoms": 1.94, "density_g_per_cm3": 5.16, "volume_Å3_per_atom": 19.52, "magnetic_order": "none", "dimensions_of_bonding": 3, "is_polar": false, "nearest_neighbours_Å": {"Sc–Zn": 2.87, "Y–Zn": 3.01}, "neighbours": {"Y": "8 Zn at 3.01 Å and 6 Sc (4 at 3.39 and 2 at 3.40 Å)", "Sc1": "8 Zn at 2.87 Å, 4 Sc at 3.39 Å and 2 Y at 3.40 Å", "Sc2": "8 Zn at 3.01 Å, 4 Y at 3.39 Å and 2 Sc at 3.40 Å", "Sc3": "8 Zn at 2.87 Å and 6 Sc (4 at 3.39 and 2 at 3.40 Å)", "Zn": "6 Sc (4 at 2.87 and 2 at 3.01 Å), 2 Y at 3.01 Å and 1 Zn at 3.17 Å"}, "lowest_mixture_of_other_formulas": [{"formula": "ScZn", "space_group": "Pm-3m", "share_of_atoms": 0.75, "formation_energy_eV_per_atom": -0.407, "structure_is_from": "the Materials Project"}, {"formula": "YZn", "space_group": "Pm-3m", "share_of_atoms": 0.25, "formation_energy_eV_per_atom": -0.385, "structure_is_from": "the Materials Project"}], "energy_above_that_mixture_meV_per_atom": 14}, "notes_on_the_results": {"notes": ["No lower state came from starting with parallel or opposed spins."]}, "run_times": {"relaxation_and_ground_state": ["The learned potential PET-MAD, first guess at the structure, which DFT may not use (8 atoms): 9 s on 4 vCPUs (AMD EPYC).", "r²SCAN single point, 16 runs (8 atoms): from 7 s (256 k-points, light settings) to 19 s (256 k-points, spin-polarised, light settings) on 4 vCPUs (AMD EPYC), summing to 3.9 min.", "r²SCAN single point, 2 runs (16 atoms, 128 k-points, spin-polarised, light settings): 12 to 14 s each on 16 vCPUs (AMD EPYC).", "r²SCAN relaxation (8 atoms, 256 k-points, 4 steps): 13 s on 4 vCPUs (AMD EPYC).", "r²SCAN relaxation (8 atoms, 576 k-points, 4 steps): 11 s on 16 vCPUs (AMD EPYC).", "r²SCAN single point with band energies (8 atoms, 256 k-points, bands at 157 k-points): 13 s on 4 vCPUs (AMD EPYC).", "Together these used 28 vCPU-minutes."]}}